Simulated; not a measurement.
{"formula": "Nb5Ga2Al", "space_group": "I4/mcm", "property": "relaxed structure and formation energy", "method": {"name": "r²SCAN", "program": "dft", "known_error": "On alloys and other crystals with few anions or none in our tests, it missed measured formation enthalpies by 0.05 eV per atom and volumes by 1.5% on average. Its competing phases and elements may have used any of our builds. Put on one zero, their energies agreed within 0.13 meV per atom in nine of ten, but about one magnetic run in fifty ended in another state."}, "notes": ["A learned potential took the relaxation's first steps, and DFT finished it. No distortion of lower symmetry was looked for, except any that an order of spins or orbitals brings, so the crystal may be unstable against one.", "The hull is built from a list of measured and predicted phases of these elements, in the same method. Most of those were relaxed by a learned potential and then loosely by DFT, which in a few left the potential's cell as it was.", "In our tests the cohesive energies of 22 transition metals missed by 0.4 eV per atom on average, and a compound carries its elements' errors in proportion.", "The states at the Fermi level are averaged over about 0.1 eV.", "A label such as Nb1 counts that element's sites, in the structure's order.", "The formation energy is relative to bcc Nb, α-Ga and fcc Al.", "Our list of phases has no other structure of this formula, so none was compared."], "structure": {"cell": {"a": 6.8, "c": 11.818}, "sites": [["Nb", "4c", 0, 0, 0], ["Nb", "16l", 0.1636, 0.6636, 0.1553], ["Ga", "8h", 0.3671, 0.8671, 0], ["Al", "4a", 0, 0, 0.25]], "relaxed_in": "r²SCAN", "before_relaxation": {"source": "a calculated one from the Alexandria database", "space_group": "I4/mcm", "cell": {"a": 6.835, "c": 11.87}, "sites": [["Nb", "4c", 0, 0, 0], ["Nb", "16l", 0.1629, 0.6629, 0.1559], ["Ga", "8h", 0.3663, 0.8663, 0], ["Al", "4a", 0, 0, 0.25]]}}, "values": {"formation_energy_eV_per_atom": -0.365, "energy_above_hull_meV_per_atom": 46, "cohesive_energy_eV_per_atom": 5.54, "band_gap_eV": 0.0, "states_at_fermi_level_per_eV_per_atom": 0.57, "unenhanced_sommerfeld_coefficient_mJ_per_K2_per_mol_of_atoms": 1.33, "density_g_per_cm3": 7.67, "volume_Å3_per_atom": 17.08, "magnetic_order": "none", "dimensions_of_bonding": 3, "is_polar": false, "nearest_neighbours_Å": {"Ga–Ga": 2.56, "Nb–Ga": 2.65, "Nb–Al": 2.78}, "neighbours": {"Nb1": "4 Ga at 2.65 Å, 2 Al at 2.95 Å and 8 Nb at 3.14 Å", "Nb2": "3 Ga (1 at 2.68 and 2 at 2.73 Å), 2 Al at 2.78 Å and 6 Nb (1 at 2.79 and 5 at 3.14 to 3.16 Å)", "Ga": "1 Ga at 2.56 Å and 8 Nb (2 at 2.65, 2 at 2.68 and 4 at 2.73 Å)", "Al": "10 Nb (8 at 2.78 and 2 at 2.95 Å)"}, "shortest_distances_of_other_pairs_Å": {"Ga–Al": 3.97}, "lowest_mixture_of_other_formulas": [{"formula": "Nb3Ga2", "space_group": "P4/mbm", "share_of_atoms": 0.625, "formation_energy_eV_per_atom": -0.449, "structure_is_from": "the Materials Project"}, {"formula": "Nb2Al", "space_group": "P4_2/mnm", "share_of_atoms": 0.375, "formation_energy_eV_per_atom": -0.349, "structure_is_from": "the Materials Project"}], "energy_above_that_mixture_meV_per_atom": 46}, "notes_on_the_results": {"notes": ["No lower state came from starting with parallel spins."]}, "run_times": {"relaxation_and_ground_state": ["The learned potential PET-MAD, first guess at the structure, which DFT may not use (16 atoms): 15 s on 4 vCPUs (AMD EPYC).", "r²SCAN single point, 5 runs (16 atoms): from 6 s (147 k-points, light settings) to 52 s (147 k-points, spin-polarised, light settings) on 4 vCPUs, summing to 1.9 min.", "r²SCAN relaxation (16 atoms, 128 k-points, 7 steps): 19 s on 16 vCPUs (Intel Xeon).", "r²SCAN single point with band energies (16 atoms, 200 k-points, bands at 90 k-points): 13 s on 16 vCPUs (Intel Xeon).", "Together these used 17 vCPU-minutes."]}}